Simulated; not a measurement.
{"formula": "Rb2F3", "space_group": "Cmc2_1", "property": "effective masses", "method": {"name": "r²SCAN without spin–orbit coupling or phonons, as the bare bands' conductivity masses, averaged over each edge's carriers at 300 K", "program": "The DFT code and BoltzTraP2 26.3.1"}, "notes": ["A carrier's mass is the harmonic mean over directions.", "The distance to the next band is the least at one k-point, among the states within 0.1 eV of the edge.", "A density-of-states mass is that of one band with both spins which would hold as many carriers.", "The moments are held in their order, which a real crystal may have lost at 300 K. Another order, even of nearly the same energy, can halve or double a heavy mass.", "Values are capped at 50 mₑ. A heavier mass is only rough, and the interpolation's noise can make it far too light.", "Coordinates of k are in the reciprocal axes of the conventional cell.", "The remaining notes are on the crystal's structure and ground state.", "Where the moments lie on non-metals, the gap in r²SCAN can be far narrower than a hybrid functional's.", "r²SCAN can choose the wrong magnetic order, or give one to a crystal that really has none."], "caution": "Some of these results are doubtful; see the notes after them.", "values": {"electron_mass_mₑ": 9.6, "electron_masses_by_direction_mₑ": {"along b": 4.1, "along c": 16, "along a": "over 50"}, "electron_density_of_states_mass_mₑ": 9.2, "effective_density_of_conduction_states_at_300_K_per_cm3": 7e+20, "conduction_bottom_at": "near k = (0, 0.45, 0)", "distance_to_the_next_conduction_band_of_its_spin_eV": 0.0, "distance_to_the_conduction_bottom_of_the_other_spin_eV": "over 5", "hole_mass_mₑ": 8.1, "hole_masses_by_direction_mₑ": {"along b": 2.9, "along a": "over 50", "along c": "over 50"}, "hole_density_of_states_mass_mₑ": 12, "effective_density_of_valence_states_at_300_K_per_cm3": 1.1e+21, "valence_top_at": "near k = (0, 0.45, 0)", "distance_to_the_next_valence_band_of_its_spin_eV": 0.0, "distance_to_the_valence_top_of_the_other_spin_eV": 0.23}, "structure": {"cell": {"a": 7.148, "b": 7.796, "c": 7.125}, "sites": [["Rb", "8b", 0.2449, 0.1339, 0], ["F", "4a", 0, 0.0972, 0.3265], ["F", "4a", 0, 0.3404, 0.7913], ["F", "4a", 0, 0.4128, 0.2052]], "relaxed_in": "r²SCAN", "starting_structure": "a calculated one from the Alexandria database"}, "ground_state": {"method": "r²SCAN", "program": "dft", "energy_above_hull_meV_per_atom": 50, "magnetic_order": "ferromagnetic", "kind_of_order_is_decided_in_this_method": false}, "notes_on_the_results": {"notes": ["Electrons, whose edge lies at a point near k = (0, 0.45, 0): 4.13 mₑ along b, 15.5 along c and 200 along a, with a harmonic mean of 9.63. Their density-of-states mass, that of one band with both spins which would hold as many carriers as all their valleys do, is 9.22 mₑ. At the edge's own wavevector, the next band of its spin lies 0.11 eV higher. Among the states within 0.1 eV of the edge, that vertical distance falls to zero. The other spin's edge lies about 5.51 eV higher.", "Holes, whose edge lies at a point near k = (0, 0.45, 0): 2.92 mₑ along b, 53 along a and 86 along c, with a harmonic mean of 8.06. Their density-of-states mass, that of one band with both spins which would hold as many carriers as all their valleys do, is 12.3 mₑ. At the edge's own wavevector, the next band of its spin lies 0.04 eV lower. Among the states within 0.1 eV of the edge, that vertical distance falls to zero. The other spin's edge lies about 0.23 eV lower.", "The gap of these bands, 1.08 eV, is well under HSE06's, 2.44, so their edges may be other states than the real ones, or have other shapes.", "The remaining notes are on the crystal's structure and ground state.", "The magnetic order is undecided, since the lowest states are too close to rank with confidence.", "The gap depends on the order: in r²SCAN and on the same k-points, another state, with opposed spins and no net moment, has a gap that is 0.06 eV wider."], "on_the_method": {"known_error": "We have no test on magnets or on bands as narrow as its electrons' and holes', whose masses depend strongly on the functional, and whose real carriers often hop as small polarons."}}, "run_times": {"this_property": ["r²SCAN single point with band energies, 4 runs (10 atoms, 192 k-points, spin-polarised): from 20 s (bands at 55 k-points) to 51 s (bands at 320 k-points) on 16 vCPUs (Intel Xeon), summing to 2.5 min.", "r²SCAN single point with band energies (10 atoms, 192 k-points, bands at 2 k-points, spin-polarised): 32 s on 4 vCPUs (Intel Xeon).", "BoltzTraP2, band interpolation and Boltzmann transport (10 atoms, 14 bands, 296 irreducible k-points): 5 s on 4 vCPUs (AMD EPYC).", "Together these used 42 vCPU-minutes."]}}